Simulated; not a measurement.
{"formula": "ZnFe2Cl8", "space_group": "C2/m", "property": "band gap", "method": {"name": "HSE06, without phonons or spin–orbit coupling", "program": "dft", "known_error": "In our tests on 44 magnetic insulators of 3d metals, HSE06 missed the measured gap, mostly an edge of absorption, by 0.7 eV on average, and was usually too wide."}, "notes": ["Excitations within a partly filled d shell can absorb light far below this gap.", "Coordinates of k are in the reciprocal axes of the conventional cell.", "The remaining notes are on the crystal's structure and ground state.", "r²SCAN+U+rVV10 can choose the wrong magnetic order, or give one to a crystal that really has none."], "caution": "The crystal's structure or ground state is in some doubt; see the notes after the results.", "structure": {"cell": {"a": 12.719, "b": 7.35, "c": 5.948, "beta": 92.54}, "sites": [["Zn", "2a", 0, 0, 0], ["Fe", "4i", 0.1729, 0, 0.6196], ["Cl", "4i", 0.166, 0, 0.2454], ["Cl", "4i", 0.3359, 0, 0.7293], ["Cl", "8j", 0.0813, 0.2297, 0.7662]], "relaxed_in": "r²SCAN+U+rVV10 (U = 2.5 eV on Fe)", "starting_structure": "a calculated one from the Alexandria database"}, "values": {"band_gap_eV": 3.41, "gap_type": "indirect", "valence_top_at": "Γ", "conduction_bottom_at": "zone-boundary point k = (1, 0, −0.5)", "least_direct_gap_eV": 3.51, "least_direct_gap_at": "zone-boundary point k = (0, 0, 0.5)", "sizes_of_the_largest_moments_within_atomic_spheres_μB": {"Fe": 3.89, "Cl": 0.2}}, "ground_state": {"method": "r²SCAN+U+rVV10", "program": "dft", "energy_above_hull_meV_per_atom": 72, "band_gap_eV": 2.56, "magnetic_order": "antiferromagnetic"}, "notes_on_the_results": {"notes": ["The remaining notes are on the crystal's structure and ground state.", "The crystal's relaxation moved far from the starting structure."]}, "run_times": {"this_property": ["HSE06 single point with band energies (11 atoms, 36 k-points, bands at 5 k-points, spin-polarised): 61 s on 16 vCPUs (Intel Xeon)."]}}